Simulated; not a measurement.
{"property": "adsorption energy beyond DFT", "adsorbate": "O", "adsorbate_name": "oxygen atom", "adsorbate_formula": "O", "surface": "TiN(111), with a full layer of NH in the places of the next N", "series": ["Adsorption of single atoms on TiN(111), with a full layer of NH in the places of the next N, changing the element", "Adsorption of OHx on TiN(111), with a full layer of NH in the places of the next N, changing the number of H", "Adsorption of O on NHx-ended nitrides, changing the nitride", "Adsorption of O on TiN(111), changing how the surface is ended"], "definition": "The energy of the slab with one adsorbate, less those of the relaxed clean slab and the free adsorbate, so that a negative one means binding. It has no zero-point, thermal or spin–orbit term.", "slab": "The slab was cut from the bulk crystal, with 7 atomic layers, of which 4 are Ti. The lowest 3 are held at the bulk's places. A held layer of O covers its back. Its cell has 48 Ti, 48 N, 12 H and 12 O, and one adsorbate on one side, which is 1.08 per nm².", "structures": "A value beyond DFT is from single points on r²SCAN+rVV10's lattice and structures, and not at its own minimum. The structure with the adsorbate is the lowest found in which it stays whole, from poses that learned potentials proposed. It is bonded to 1 Ti of the surface. Within the slab 3 Ti–N bonds opened.", "methods": {"RPA": "Exact exchange and the RPA's correlation on PBEsol's orbitals, with PAW, cutoffs of 570 eV for the orbitals and 200 eV for the response, and the DFT code's own corrections for that cutoff and for the mesh. It takes the whole slab, without spin, in a cell 24 Å high, with a shifted 2×2 mesh, and the free adsorbate in a box, spin-polarised, with 2 unpaired electrons. The slab has Fermi–Dirac smearing of 0.1 eV.", "the functionals": "Plane-wave PAW DFT, with a dipole correction and Gaussian smearing of 0.2 eV, extrapolated to none. r²SCAN+rVV10 relaxed the slabs at a cutoff of 570 eV with a shifted 2×2 mesh, and their energies are single points with a shifted 3×3 mesh. rev-vdW-DF2, vdW-DF2 and RPBE each relaxed the lowest structure and its references again, with no search of its own (so a looser form may be lower in it) and with the slab scaled to its own lattice, at 510 eV (570 for vdW-DF2). The free adsorbate is in a box, at Γ with 0.01 eV of smearing. The DFT code's cutoffs are the middle of a smooth edge, and its single points have its search for lower electronic states. The slab's runs have no spin, and that with the adsorbate was tested for a magnetic state."}, "known_errors": {"beyond DFT": "This sort of face and adsorbate is unchecked against measurements. In tests of convergence alone, a finer mesh or a higher response cutoff moved the RPA by 0.01 eV (1%) on average.", "the functionals": "This sort of face wasn't checked against measurements. On others r²SCAN+rVV10 mostly bound small adsorbates too strongly, with mean errors of 23% for atoms, radicals and CO on bare metals, 31% for other molecules there and 41% on bare conducting compounds. Against the RPA on its own structures, on Cu, Ru, Mo and TiN, r²SCAN+rVV10 bound molecules more strongly by 0.42 eV on average (44%, in 38 cases), and atoms and radicals by 0.45 eV (12%, in 17). rev-vdW-DF2 did so by 21% and 13%. In 70 random cases, two searches that were at least as thorough as this one differed by over 0.05 eV in five (by up to 1.2 eV, or about 50%), and in a sixth only one of them found a minimum with the molecule whole. So a lower structure is missed in a few per cent or more. In 25 cases, 1.3 to 2 times the area moved the energy by 0.02 eV on average (1%), and 0.19 at most. On ten metallic faces two more held layers moved CO's and O's energies by 0.06 eV on average (2%), and by 0.13 at most."}, "notes": ["The full, ordered layer is an idealised ending."], "adsorption_energy_eV": {"RPA": -4.37, "r²SCAN+rVV10": -5.1, "rev-vdW-DF2": -5.11, "vdW-DF2": -5.72, "RPBE": -5.08}, "agreement": "All the methods agree on the sign.", "structure": {"about": "In Å, from the slab's nearest atom, with z along the outward normal.", "cell_ang": [[10.347, 0.0, 0.0], [-5.174, 8.961, 0.0], [0.0, 0.0, 27.0]], "adsorbate": ["O 0.00 0.00 1.64"], "nearest_atoms_of_the_slab": ["Ti 0.00 0.00 0.00", "H 2.46 0.00 0.25", "H -1.23 2.13 0.25", "H -1.23 -2.14 0.25", "N 1.90 0.00 -0.59", "N -0.95 1.64 -0.59", "N -0.95 -1.65 -0.60", "H 1.71 2.96 0.25", "H 1.71 -2.97 0.25", "H -3.43 -0.01 0.25", "N 0.88 1.52 -3.07", "N -1.76 0.00 -3.07", "N 0.88 -1.53 -3.07"]}, "run_times": ["the RPA on PBEsol's orbitals, in the DFT code, 2 runs (120 to 121 atoms): 162 to 166 s each on one H200.", "the RPA on PBEsol's orbitals, in the DFT code (1 atoms): 11 s on one H100."]}